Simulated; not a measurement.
{"formula": "Si", "space_group": "Fd-3m", "property": "point defect", "of": {"defect": "interstitial Pd"}, "method": {"name": "HSE06 supercell at one k-point, with the atoms relaxed from where r²SCAN left them after a search in PBEsol, and corrected for its size, with r²SCAN's changes of energy in a larger supercell of 128 atoms", "program": "VASP 6.6.1, with our DFT code for the band gap and the permittivities, and pydefect 0.10.1 for the correction", "known_error": "Twelve levels of V to Ni in five semiconductors, none an oxide or halide, lay 0.2 eV too near the valence band on average and up to 0.75; those tests had no larger supercell, no relaxation in the hybrid and no 4d or 5d guest. This method failed a later check on impurities of many sorts, though it would have passed without the cases in Ge. It missed 11 of 52 measured levels, and we allowed at most a fifth. With each missed one put at a band edge, it was off by 17% of the gap on average, and a guess of mid-gap by 24%. That leaves out 54 more, which it hadn't settled or hadn't been run for. Of the 33 in hosts other than Ge it missed 2, and was off by 9%, against that guess's 24%."}, "notes": ["Charges from +4 to 0 were calculated, in a supercell of 54 atoms whose images lie 11.5 Å apart. There, at one mean-value k-point, away from Γ, VASP relaxed ten defect structures with PBEsol, and then, with r²SCAN, the best at each charge that the defect held. A relaxation stops, often at its first step in the second functional, once it is predicted to gain under 4 meV more in the first or 8 meV in the second, and that gain is counted. One that runs out of steps may have up to 50 meV left. The size correction (after Kumagai and Oba) uses a static permittivity of 11.7.", "Only its likeliest places were calculated, so a lower one may have been missed. Only the nearest neighbours are listed, so longer bonds may be left out."], "caution": "Some of these results are doubtful; see the notes after them.", "values": {"host_band_gap_eV": 1.15, "stable_charges": [0], "further_charges_may_be_stable": true, "transition_levels": []}, "structure": {"origin_choice": 2, "cell": {"a": 5.444}, "sites": [["Si", "8a", 0.125, 0.125, 0.125]], "relaxed_in": "r²SCAN", "starting_structure": "a measured one from the Crystallography Open Database"}, "ground_state": {"method": "r²SCAN", "program": "our DFT code", "energy_above_hull_meV_per_atom": 0, "magnetic_order": "none"}, "notes_on_the_results": {"notes": ["VASP then relaxed the perfect cell and five of the defect's structures in HSE06, on the same lattice. The perfect cell's atoms hardly moved. The valence-band top is the perfect cell's highest level, moved by r²SCAN's step from its k-point to the true top, and the gap of 1.1 eV is HSE06's by our DFT code.", "With r²SCAN, VASP also relaxed the states that are stable or nearly so in a larger supercell, of 128 atoms whose images lie 15.4 Å apart, and corrected them likewise. That changed their energies by 0.00 eV at +1 and −0.01 eV at 0. HSE06 wasn't run in that cell, and its energies at those charges are given the same changes.", "The defect is neutral at every Fermi level, with no level found in the gap. No positive state was found to be stable in the gap (though +1 misses by under 0.01 eV). No negative state was found to be stable in the gap.", "Counting from the valence-band top, the study from r²SCAN's energies, in the same gap, has no level in the gap.", "At a charge of 0, it has 10 Si at 2.44 to 2.77 Å.", "At a charge of +2 it can rearrange, but the best such structure that was found misses being stable by 0.01 eV where it comes nearest: it has 6 Si at 2.37 to 2.41 Å.", "The defect's own relaxation in HSE06 gained 0.01 eV at +4, 0.01 eV at +3, 0.02 eV at +2, 0.01 eV at +1 and 0.01 eV at 0.", "Where Pd has a partly filled d or f shell, its levels are less sure, since its starting structures and spins come from semilocal functionals, and a hybrid too can misplace such a shell. No run was made at a negative charge, since the search stops where PBEsol shows no level of the defect's own for more electrons, so such a state isn't ruled out.", "The functionals r²SCAN, HSE06 and DD-RSH-CAM agree that this defect stays neutral, with no donor or acceptor level. Further charges may be stable in each. These results aren't independent: each hybrid starts from r²SCAN's structures and spins and tries no other charge, and r²SCAN takes HSE06's band edges.", "Across a series of dopants between the atoms in this crystal, r²SCAN, HSE06 and DD-RSH-CAM mostly agree on the trend of the levels that all three give as values. Among 7 dopants, 17 pairs of those levels have the same charges and lie at least 5% of the gap apart in some functional, and all three put 15 of these pairs in the same order. That leaves out any level that one of them doesn't settle, on which they may agree less. On whether a dopant can turn positive, negative, both or neither anywhere in the gap, they agree for 14 of the 14 whose stable charges all three give.", "The remaining notes are on the crystal's structure and ground state.", "At its size, the gap in r²SCAN is typically 20 to 40% too narrow, by our tests, and can be under half the real one."]}, "run_times": {"this_property": ["Our DFT code, r²SCAN single point (2 atoms, 6×6×6 k-mesh): 5 s on 4 vCPUs (Intel Xeon).", "Our DFT code, HSE06 single point with band energies (2 atoms, 7×7×7 k-mesh, bands at 3 k-points): 4 s on 16 vCPUs (Intel Xeon).", "Our DFT code, r²SCAN single point with band energies (2 atoms, 432 k-points, bands at 4 k-points): 5 s on 4 vCPUs (Intel Xeon).", "Our DFT code, r²SCAN DFPT Γ-point phonons, permittivity and Born charges with their ground state (2 atoms, 7×7×7 k-mesh, 12×12×12 k-mesh for the density and further k-points of its own for the field's response): 14 s on 4 vCPUs (Intel Xeon).", "pydefect, finite-size charge corrections, 17 runs: 2 to 4 s each on 4 vCPUs (AMD EPYC), summing to 44 s.", "Its runs, timed or not, include those on the perfect crystal, and the semilocal search for the defect's structures."]}}